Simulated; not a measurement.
{"film": "amorphous Ga–Zn oxide (Ga:Zn = 1:2)", "defect": "one added H", "method": "Plane-wave PAW DFT in VASP 6.6.1, with the potentials In_d, Ga_d_GW, Zn, O and H, at 450 eV, in a periodic amorphous cell of about 72 metal atoms, made self-consistent at the one k-point (¼, ¼, ¼). Each run begins with a rough one in PBEsol, which in a charged cell gives a BRMIX warning, as it starts from neutral atoms. Every run is a single point at a structure that r²SCAN relaxed in our DFT code, in a cell that a learned potential had quenched. A defect's structure is a minimum from a search about one site. It needn't be the lowest there, nor its charge the stable one. The cell has one defect for about 100 O, and a uniform background cancels any charge. Its O are matched to the perfect film's by the least movement, which also names any vacant site, and a distance from the defect is from the nearest of that site and its H. r²SCAN and LAK are meta-GGAs, and HSE06 is a screened hybrid. A quadrupole coupling, as NMR sees it, is C_Q = eQV_zz/h, where V_zz is the largest principal value in size of the electric field gradient at the nucleus, with the atoms at rest and no spin. η is that tensor's asymmetry, from 0 to 1, and near 1 the sign of C_Q means little. Q is 2.85783 for ²H, −25.58 for ¹⁷O, 772 for ¹¹⁵In, 107 for ⁷¹Ga and 122 for ⁶⁷Zn, in mb (Pyykkö, Mol. Phys. 116, 1328, 2018), the last good to 8%. The cores are frozen, so their polarisation is left out. The atoms described are any H, any hydroxyl's O, the nearest metal to any H on metal and, where electrons are trapped, the nearby metal or pair of metals whose spheres gain most s electrons in r²SCAN. Beside an H, those must also match the metals that hold the electrons in our DFT code. If that leaves no O or no metal, the most changed one is added, which is that within 4 Å whose 1s level the defect moves most, up or down. In, Ga and Zn count as bonded to O within 2.65, 2.35 and 2.5 Å, and to H within 2.45, 2.2 and 2.25, and H to O within 1.3.", "film's_making": "The film is modelled by 7 cubic, periodic and stoichiometric cells of 156 atoms, with no surface and no hydrogen of their own. A learned potential cooled each from a melt, at 30 K/ps from 1,900 to 700 K, at no pressure. Most compositions were cooled more slowly, but those like this one then tend to crystallise. 1 more of this film's cells was dropped for beginning to crystallise. r²SCAN relaxed the cells to zero pressure, though a cube keeps a shear stress of about 1 GPa, and aged them: it put a vacancy (neutral, and +2) or a proton at each O, or a hydride beside each metal atom, relaxed, undid that and relaxed again, and kept any form that was over 0.04 eV lower with no O–O or metal–metal bond. A wider search can still find lower ones. A sputtered or ALD film isn't made so, and its structure may differ.", "known_errors": "Against PySCF's r²SCAN with all electrons in 11 small molecules, the gradients at In, Ga and Zn were on average 10 to 12% too small with the usual potentials, and 2 to 4% with semicore ones, which free the next s and p shells. With either they were about 4% too small at O, and 3% too large at H. In four cells of amorphous InGaZnO₄, semicore potentials raised In's by 10%, Ga's by 9% and Zn's by 4%. No value here is corrected for that. In five defects' cells with the usual potentials, a cutoff of 600 eV or four k-points moved an element's in r²SCAN by under 1% on average. No larger cell was tried, and no second code has repeated a film.", "lab_check": "Against seven measured couplings of Zn, Ga and O in crystalline oxides and hydroxides, r²SCAN's median miss was 20%, which misses our bar of 15%, LAK's 20% and HSE06's 18%. r²SCAN's were 20 to 26% too small at three Ga, 43% at the one Zn, and up to 17% too large at three O. With semicore potentials, which we tried afterwards, its median miss was 18%. We found none at In or H, or in a film.", "series": "Quadrupole couplings: added H atoms in amorphous Ga–Zn oxide (Ga:Zn = 1:2)", "cell": {"name": "cell 7, site 107", "atoms_with_no_defect": "Ga24 Zn48 O84", "side_Å": 12.62, "film's_density_g/cm³": 5.14}, "charge": "−1", "hydrogen_is": "H on metal", "atoms_within_4_Å_of_the_defect_or_described_below,_by_their_numbers_in_this_cell,_xyz_in_Å": "H 156: 0.00 0.00 0.00; Zn 36: -1.38 -0.09 -0.77; Zn 57: -0.62 0.42 1.81; O 93: 2.47 -0.84 -0.12; O 130: 0.33 -1.51 2.12; O 107: -2.34 -0.53 1.24; Zn 35: 1.47 -1.28 -1.92; O 138: -0.78 2.34 1.31; Zn 68: 1.57 -2.30 0.79; Zn 65: 2.68 0.49 1.26; O 133: -2.03 1.51 -1.66; O 126: 2.10 2.21 0.71; O 108: 0.97 -2.90 -0.89; Zn 58: -1.92 2.61 -0.13; O 135: -0.01 -0.70 -3.21; O 81: -2.42 -1.36 -1.77; Zn 55: -1.51 -2.25 1.87; Ga 1: 0.75 3.34 1.24; O 125: -1.01 0.42 3.74", "about_this_form": ["This form came from a search for H on metal, which usually isn't the lowest at this charge: in r²SCAN a hydroxyl beside a metal–metal bond is often lower.", "The film doesn't go back once this defect is undone, so its changes include a lasting rearrangement."], "nuclei": [{"nucleus": "²H of atom 156", "is": "an H on metal", "neighbours_(and_how_many_O_each_metal_has)": "Zn at 1.58 Å (3 O), Zn at 1.96 Å (4 O); nearest O at 2.61 and 2.62 Å", "C_Q_MHz": {"r²SCAN": 0.056, "LAK": 0.058, "HSE06": 0.056}, "η": {"r²SCAN": 0.42, "LAK": 0.43, "HSE06": 0.45}}, {"nucleus": "¹⁷O of atom 133", "is": "the most changed O within 4 Å", "neighbours_(and_how_many_O_each_metal_has)": "Zn at 1.89 Å (4 O), Zn at 1.92 Å (4 O), Zn at 1.94 Å (3 O), Zn at 2.14 Å (4 O)", "from_the_defect_Å": 3.03, "in_the_perfect_film": "Zn at 1.85 Å (4 O), Zn at 1.88 Å (4 O), Zn at 1.89 Å (4 O)", "moved_from_there_Å": 0.53, "in_the_perfect_film_in_r²SCAN": {"C_Q_MHz": 3.88, "η": 0.29}, "C_Q_MHz": {"r²SCAN": -3.42, "LAK": -3.24, "HSE06": -3.53}, "η": {"r²SCAN": 0.92, "LAK": 0.88, "HSE06": 0.96}}, {"nucleus": "⁶⁷Zn of atom 36", "is": "the nearest metal to an H on metal", "neighbours": "O at 1.92, 1.94 and 2.27 Å; H at 1.58 Å; nearest metal Zn at 2.73 Å", "from_the_defect_Å": 1.58, "in_the_perfect_film": "O at 1.88, 1.96, 2.07 and 2.10 Å; nearest metal Ga at 2.82 Å", "moved_from_there_Å": 1.98, "in_the_perfect_film_in_r²SCAN": {"C_Q_MHz": 21.3, "η": 0.66}, "C_Q_MHz": {"r²SCAN": 35.7, "LAK": 36.2, "HSE06": 36.7}, "η": {"r²SCAN": 0.81, "LAK": 0.8, "HSE06": 0.84}}], "other_atoms_within_4_Å": {"columns": "the atom (and its neighbours), its distance from the defect in Å, C_Q in MHz in the perfect film in r²SCAN, the same here in r²SCAN, LAK and HSE06, and η here in r²SCAN", "rows": ["Zn 57 (4 O and 1 H, was 4 O) 1.96 18.5 20.0 20.5 20.5 0.40", "O 93 (Zn4) 2.61 1.71 1.53 1.39 1.59 0.37", "O 130 (GaZn3) 2.62 -2.32 -2.43 -2.32 -2.56 0.88", "O 107 (GaZn3) 2.70 -2.06 -3.15 -2.98 -3.34 0.87", "Zn 35 (4 O) 2.74 30.6 29.0 29.7 29.3 0.46", "O 138 (GaZn2) 2.80 5.69 5.49 5.17 5.61 0.16", "Zn 68 (4 O) 2.89 20.1 23.1 23.2 23.7 0.81", "Zn 65 (4 O) 3.00 41.0 38.7 39.2 39.1 0.21", "O 126 (Ga2Zn) 3.13 5.07 5.10 4.65 5.33 0.59", "O 108 (GaZn2) 3.18 4.13 4.16 3.85 4.32 0.17", "Zn 58 (4 O) 3.24 29.7 37.0 37.5 37.6 0.52", "O 135 (Ga2Zn) 3.28 6.18 5.54 5.17 5.73 0.24", "O 81 (Ga2Zn) 3.29 5.36 3.97 3.64 4.19 0.53", "Zn 55 (4 O) 3.29 21.0 22.3 22.6 22.6 0.63", "Ga 1 (4 O) 3.64 10.9 13.2 13.1 13.7 0.31", "O 125 (Zn4) 3.89 1.28 1.16 0.98 1.28 0.54"]}, "run_times": ["r²SCAN ground state, with core levels and field gradients, in VASP, 2 runs (156 to 157 atoms): 470 to 550 s each on 16 vCPUs (AMD EPYC).", "LAK ground state, with core levels and field gradients, in VASP (157 atoms): 433 s on 16 vCPUs (Intel Xeon).", "HSE06 ground state, with core levels and field gradients, in VASP (157 atoms): 4,417 s on 16 vCPUs (AMD EPYC)."]}